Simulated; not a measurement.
{"formula": "MoSe2", "space_group": "P6_3/mmc", "property": "a dopant's or impurity's charge states, levels and formation energy", "of": {"defect": "interstitial N"}, "series": ["Guests between the atoms in MoSe2 (P6_3/mmc)", "N between the atoms in different crystals"], "results": {"r²SCAN+rVV10": {"method": {"name": "r²SCAN+rVV10 supercell at one k-point, searched from several starting structures in PBEsol, corrected for its size, and set against HSE06's band edges", "program": "VASP 6.6.1 for the supercells and the alignment of the band edges, and our DFT code for the host's permittivities, gap in HSE06 and competing phases, with our own scripts for the search, the relaxations and the size correction", "known_error": "As it's run here, against 10 measured levels of interstitials (all in Si or Ge), this method was 0.08 eV off on average, or 7% of the gap (18% at worst), where guessing mid-gap is 27% off. Any that it didn't find in the gap (2) count as at its edge. That passed our mark. The tests of the method as it's run here weren't blind: the calculation, and our rules for which values count, were refined after results on those cases had been seen, though nothing was fitted to them. Formation energies were checked only for 8 interstitial 3d metals in Si, and were 0.43 eV (16%) from measured ones on average, and mostly too low.", "formation_energies": "They are VASP's, all raised by 0.12 eV, which is our DFT code's difference from it on single points at a charge of −1, each with its own elements. That is because VASP's PAW files here are lighter."}, "values": {"host_band_gap_in_HSE06_eV": 1.39, "stable_charges": [1, 0, -1], "transition_levels": [{"charges": "+1/0", "above_valence_band_eV": 0.22, "below_conduction_band_eV": 1.17}, {"charges": "0/-1", "above_valence_band_eV": 0.65, "below_conduction_band_eV": 0.75}], "formation_energy_with_fermi_level_at_valence_band_top_eV": {"+1": 3.34, "0": 3.56, "-1": 4.21}, "formation_energy_with_fermi_level_in_mid_gap_eV": 3.51, "growth_for_these_energies": {"favours_the_defect": "most", "chemical_potentials_from_elements_at_0_K_eV": {"N": -1.03}, "in_equilibrium_with": ["N₂ gas at 1000 K and 1 bar"]}, "unpaired_electrons": {"+1": 0, "0": 1, "-1": 0}}, "bader_charges": {"method": "Bader's partition of r²SCAN+rVV10's density in our DFT code, on VASP's structures and spins, in units of e. They are usually much smaller than formal charges.", "by_the_cell's_charge": {"+1": {"guest": -1.26, "nearest_neighbours": [{"element": "Mo", "count": 3, "mean_charge": 1.23, "in_the_perfect_crystal": 1.07}, {"element": "Se", "count": 1, "mean_charge": 0.33, "in_the_perfect_crystal": -0.53}]}, "0": {"guest": -1.27, "nearest_neighbours": [{"element": "Mo", "count": 3, "mean_charge": 1.22, "in_the_perfect_crystal": 1.07}, {"element": "Se", "count": 1, "mean_charge": 0.29, "in_the_perfect_crystal": -0.53}]}, "−1": {"guest": -1.27, "nearest_neighbours": [{"element": "Mo", "count": 3, "mean_charge": 1.21, "in_the_perfect_crystal": 1.07}, {"element": "Se", "count": 1, "mean_charge": 0.06, "in_the_perfect_crystal": -0.53}]}}}, "second_code": {"method": "Our DFT code repeated the stable states in r²SCAN+rVV10 as single points on VASP's structures and spins, with its own PAW files and its own energies of the elements. It then searched each for a lower electronic state, with the spin free and the atoms held. The structures, the band edges, any change in a larger supercell and any hydrogen-like estimate are taken from the first calculation, so those aren't checked.", "levels_above_valence_band": {"(+1/0)": {"VASP_eV": 0.22, "dft_eV": 0.23, "difference_as_percent_of_the_gap": 1.0}, "(0/−1)": {"VASP_eV": 0.65, "dft_eV": 0.65, "difference_as_percent_of_the_gap": 0.3}}, "formation_energy_from_the_elements_in_mid_gap": {"VASP_eV": 2.36, "dft_eV": 2.48, "difference_as_percent": 5.1}, "search_by_charge": {"+1": "It found no state more than 0.05 eV lower.", "0": "It found no state more than 0.05 eV lower.", "−1": "It found no state more than 0.05 eV lower."}}, "g0w0": {"method": "Our DFT code ran G₀W₀ from r²SCAN, without spin–orbit coupling, on the host's own cell, with a k-mesh of 5×5×2, and on the defect's closed shells, with the supercell's 54 sites and one k-point. A closed shell's quasiparticle gives the level with the atoms held, and our own code corrects that for the cell's size, taking its charge as a point. VASP's energy of the relaxation that follows is added where an electron leaves, and subtracted where one arrives. A level that takes several electrons at once is the mean of its steps. These levels weren't converged in the cell's size or checked against measurements, and a d or f level can depend strongly on the functional from which G₀W₀ starts.", "host's_gap_eV": 1.3, "levels": {"(+1/0)": {"r²SCAN+rVV10's_level_as_percent_of_HSE06's_gap": 16, "G₀W₀'s_level_above_its_valence_band_eV": 0.17, "as_percent_of_its_gap": 13, "steps": [{"from_charge": 1, "to_charge": 0, "G₀W₀'s_level_with_the_atoms_held_eV": 0.48, "r²SCAN+rVV10's_relaxation_energy_eV": 0.31}]}, "(0/−1)": {"r²SCAN+rVV10's_level_as_percent_of_HSE06's_gap": 46, "G₀W₀'s_level_above_its_valence_band_eV": 0.68, "as_percent_of_its_gap": 52, "steps": [{"from_charge": -1, "to_charge": 0, "G₀W₀'s_level_with_the_atoms_held_eV": 0.6, "r²SCAN+rVV10's_relaxation_energy_eV": 0.08}]}}}}, "HSE06": {"method": {"name": "HSE06 supercell at one k-point, with the atoms relaxed from where r²SCAN+rVV10 left them after a search in PBEsol, and corrected for its size", "program": "Our DFT code, after the semilocal runs in VASP 6.6.1, with our own scripts for the search, the relaxations and the size correction", "known_error": "As it's run here, against 9 measured levels of interstitials (all in Si or Ge), this method was 0.13 eV off on average, or 12% of the gap (28% at worst), where guessing mid-gap is 26% off. Any that it didn't find in the gap (2) count as at its edge. That missed our pass mark, since it lacked over a fifth of the levels. It gave no value for 1 more. The tests of the method as it's run here weren't blind: the calculation, and our rules for which values count, were refined after results on those cases had been seen, though nothing was fitted to them."}, "values": {"host_band_gap_eV": 1.41, "stable_charges": [1, 0, -1], "transition_levels": [{"charges": "+1/0", "above_valence_band_eV": 0.2, "below_conduction_band_eV": 1.21}, {"charges": "0/-1", "above_valence_band_eV": 0.69, "below_conduction_band_eV": 0.73}]}}, "DD-RSH-CAM": {"method": {"name": "DD-RSH-CAM supercell at one k-point, with the atoms relaxed from where r²SCAN+rVV10 left them after a search in PBEsol, and corrected for its size", "program": "Our DFT code, after the semilocal runs in VASP 6.6.1, with our own scripts for the search, the relaxations and the size correction", "known_error": "As it's run here, against 9 measured levels of interstitials (all in Si or Ge), this method was 0.23 eV off on average, or 20% of the gap (54% at worst), and mostly too high, where guessing mid-gap is 26% off. Any that it didn't find in the gap (2) count as at its edge. That missed our pass mark, since it lacked over a fifth of the levels. It gave no value for 1 more. The tests of the method as it's run here weren't blind: the calculation, and our rules for which values count, were refined after results on those cases had been seen, though nothing was fitted to them."}, "values": {"host_band_gap_eV": 1.38, "stable_charges": [1, 0, -1], "transition_levels": [{"charges": "+1/0", "above_valence_band_eV": 0.23, "below_conduction_band_eV": 1.16}, {"charges": "0/-1", "above_valence_band_eV": 0.67, "below_conduction_band_eV": 0.72}]}}}, "formation_energy_from_the_elements_in_mid_gap": {"about": "The guest comes from its element at 0 K, and any atom that it replaces returns to its own, so no compound limits their chemical potentials. The Fermi level is in the middle of HSE06's gap, and each method has its own lowest charge there. The elements have r²SCAN's structures and magnetic orders in each method, but for weak moments and moves worth under 0.05 eV, and any change that r²SCAN found in a larger supercell is added in each. Unless it's noted otherwise, the r²SCAN and rev-vdW-DF2 values are VASP's, shifted by our DFT code's difference from it on single points in r²SCAN. The HSE06 value comes from the same code and supercells as its levels, with no dispersion forces. The rev-vdW-DF2 value comes from single points in VASP on r²SCAN's structures and spins, at each charge within 0.5 eV of the lowest in r²SCAN. HSE06's and rev-vdW-DF2's formation energies haven't been checked against measurements.", "r²SCAN+rVV10": {"program": "VASP, shifted towards our DFT code", "charge": -1, "energy_eV": 2.48}, "HSE06": {"program": "our DFT code", "charge": -1, "energy_eV": 3.03, "by_charge_with_fermi_level_at_valence_band_top_eV": {"+1": 2.85, "0": 3.05, "−1": 3.73}}, "rev-vdW-DF2": {"program": "VASP, shifted towards our DFT code", "charge": -1, "energy_eV": 2.24}, "agreement": {"on_the_sign": "they agree", "spread_eV": 0.79, "spread_as_percent_of_the_mean_size": 31}}, "explaining_quantities": {"about": "These are for the first supercell, and the charges that came out stable, except those whose energy is only an estimate. Each functional relaxes from the last one's structure, and stops once it's predicted to gain under 8 meV more (16 in r²SCAN, after its first step), so distances may be a few hundredths of an Å off its own minimum, or still the last one's. One k-point can split bonds that should be equal, by as much as 6% for a soft centre in a narrow gap, and so a splitting of that size doesn't show a real distortion. A guest's move off its site may be false too. Orbitals are Kohn–Sham ones at the supercell's one k-point, which misses the band edges, and count from that functional's own valence-band top with no correction for the cell's charge, so they aren't transition levels. The nearest atoms needn't all be bonded.", "host_band_edges_on_r²SCAN+rVV10's_structure_with_the_mean_potentials_aligned": {"r²SCAN+rVV10": {"valence_band_top_eV": 0.0, "conduction_band_bottom_eV": 0.98}, "HSE06": {"valence_band_top_eV": -0.24, "conduction_band_bottom_eV": 1.15}}, "host_static_permittivity_in_r²SCAN_principal_values": [6.8, 16.4, 16.4], "r²SCAN+rVV10": {"moments_and_shares": "within VASP's atomic spheres", "by_charge": {"+1": {"no_atom_moved_in_this_functional": true, "nearest_atoms_Å": {"Se": [1.84], "Mo": [2.05, 2.05, 2.11]}, "largest_move_of_a_host_atom_Å": 1.03, "the_cell's_moment_μB": 0, "highest_filled_orbital": {"eV": -0.34, "percent_on_the_guest": 0}, "lowest_empty_orbital": {"eV": 0.28, "percent_on_the_guest": 4}}, "0": {"nearest_atoms_Å": {"Se": [1.88], "Mo": [2.07, 2.07, 2.11]}, "largest_move_of_a_host_atom_Å": 1.05, "the_cell's_moment_μB": 1, "moment_on_the_guest_μB": 0.03, "highest_filled_orbital": {"eV": -0.09, "percent_on_the_guest": 2}, "lowest_empty_orbital": {"eV": 0.51, "percent_on_the_guest": 3}}, "-1": {"nearest_atoms_Å": {"Se": [1.87], "Mo": [2.09, 2.09, 2.09]}, "largest_move_of_a_host_atom_Å": 1.0, "the_cell's_moment_μB": 0, "highest_filled_orbital": {"eV": 0.33, "percent_on_the_guest": 2}, "lowest_empty_orbital": {"eV": 1.3, "percent_on_the_guest": 0}}}}, "HSE06": {"moments_and_shares": "Hirshfeld's and Voronoi's, in our DFT code", "by_charge": {"+1": {"no_atom_moved_in_this_functional": true, "nearest_atoms_Å": {"Se": [1.82], "Mo": [2.05, 2.05, 2.11]}, "largest_move_of_a_host_atom_Å": 1.03, "the_cell's_moment_μB": 0, "highest_filled_orbital": {"eV": -0.36, "percent_on_the_guest": 0}, "lowest_empty_orbital": {"eV": 0.66, "percent_on_the_guest": 5}}, "0": {"nearest_atoms_Å": {"Se": [1.85], "Mo": [2.07, 2.07, 2.11]}, "largest_move_of_a_host_atom_Å": 1.04, "the_cell's_moment_μB": 1, "moment_on_the_guest_μB": 0.04, "highest_filled_orbital": {"eV": -0.16, "percent_on_the_guest": 4}, "lowest_empty_orbital": {"eV": 0.99, "percent_on_the_guest": 4}}, "-1": {"nearest_atoms_Å": {"Se": [1.85], "Mo": [2.08, 2.09, 2.09]}, "largest_move_of_a_host_atom_Å": 0.99, "the_cell's_moment_μB": 0, "highest_filled_orbital": {"eV": 0.35, "percent_on_the_guest": 4}, "lowest_empty_orbital": {"eV": 1.73, "percent_on_the_guest": 0}}}}, "DD-RSH-CAM": {"moments_and_shares": "Hirshfeld's and Voronoi's, in our DFT code", "by_charge": {"+1": {"nearest_atoms_Å": {"Se": [1.82], "Mo": [2.04, 2.04, 2.11]}, "largest_move_of_a_host_atom_Å": 1.03, "the_cell's_moment_μB": 0, "highest_filled_orbital": {"eV": -0.35, "percent_on_the_guest": 0}, "lowest_empty_orbital": {"eV": 0.68, "percent_on_the_guest": 4}}, "0": {"nearest_atoms_Å": {"Se": [1.85], "Mo": [2.07, 2.07, 2.11]}, "largest_move_of_a_host_atom_Å": 1.04, "the_cell's_moment_μB": 1, "moment_on_the_guest_μB": 0.04, "highest_filled_orbital": {"eV": -0.1, "percent_on_the_guest": 4}, "lowest_empty_orbital": {"eV": 0.94, "percent_on_the_guest": 4}}, "-1": {"nearest_atoms_Å": {"Se": [1.85], "Mo": [2.08, 2.08, 2.08]}, "largest_move_of_a_host_atom_Å": 0.99, "the_cell's_moment_μB": 0, "highest_filled_orbital": {"eV": 0.36, "percent_on_the_guest": 4}, "lowest_empty_orbital": {"eV": 1.71, "percent_on_the_guest": 1}}}}}, "structure": {"host": {"relaxed_in": "r²SCAN+rVV10", "relaxed_by": "our DFT code", "cell": {"a": 3.305, "c": 13.093}, "sites": [["Mo", "2c", "1/3", "2/3", 0.25], ["Se", "4f", "1/3", "2/3", 0.6234]], "starting_structure": "a calculated one from the Materials Project"}, "defect_in_r²SCAN+rVV10": {"supercell_vectors_Å": [[9.916, 0.0, 0.0], [4.958, 8.588, 0.0], [0.0, 0.0, 13.093]], "the_16_nearest_atoms_from_the_guest_by_charge_Å": {"+1": [["Se", 0.0, 0.81, -1.65], ["Mo", -1.61, -0.76, 1.01], ["Mo", 1.62, -0.76, 1.01], ["Mo", 0.02, 1.96, 0.79], ["Se", 0.0, 0.22, 2.71], ["Se", -1.62, -2.61, -0.71], ["Se", 1.62, -2.62, -0.72], ["Se", 3.24, 0.17, -0.72], ["Se", -3.26, 0.17, -0.71], ["Se", -1.72, 3.11, -0.75], ["Se", 1.72, 3.12, -0.74], ["Mo", 0.01, -3.62, 0.94], ["Mo", -3.31, 2.1, 0.91], ["Mo", 3.33, 2.1, 0.91], ["Se", -1.66, -2.69, 2.62], ["Se", 1.66, -2.69, 2.63]], "0": [["Se", 0.01, 0.39, -1.84], ["Mo", -1.59, -0.88, 1.0], ["Mo", 1.59, -0.87, 1.01], ["Mo", 0.01, 1.87, 0.98], ["Se", 0.0, 0.05, 2.76], ["Se", -1.62, -2.76, -0.72], ["Se", 1.63, -2.75, -0.72], ["Se", 3.24, 0.04, -0.71], ["Se", -3.24, 0.03, -0.71], ["Se", -1.63, 2.89, -0.72], ["Se", 1.64, 2.9, -0.72], ["Mo", 0.01, -3.76, 0.93], ["Mo", -3.3, 1.96, 0.92], ["Mo", 3.31, 1.96, 0.92], ["Se", -1.65, -2.83, 2.59], ["Se", 1.66, -2.82, 2.6]], "-1": [["Se", 0.03, 0.02, -1.87], ["Mo", -1.58, -0.92, 1.01], ["Mo", 0.0, 1.83, 1.02], ["Mo", 1.58, -0.91, 1.02], ["Se", -0.01, -0.01, 2.77], ["Se", 3.22, -0.02, -0.72], ["Se", 1.59, 2.8, -0.72], ["Se", -1.6, 2.81, -0.72], ["Se", -3.23, -0.01, -0.72], ["Se", 1.63, -2.79, -0.72], ["Se", -1.63, -2.8, -0.72], ["Mo", 0.0, -3.8, 0.91], ["Mo", -3.29, 1.91, 0.91], ["Mo", 3.3, 1.91, 0.91], ["Se", -3.32, 0.0, 2.58], ["Se", 3.32, 0.01, 2.58]]}}}, "notes": {"on all the methods": ["Charges from +1 to −3 were calculated, in a supercell of 54 atoms whose images lie 9.9 Å apart. There, at one mean-value k-point, away from Γ, VASP relaxed 66 defect structures with PBEsol, and then, with r²SCAN+rVV10, the best at each charge that the defect held. A relaxation stops, often at its first step in the second functional, once it is predicted to gain under 4 meV more in the first or 8 meV in the second (16 after its first step), and that gain is counted. One that runs out of steps may have up to 50 meV left. The size correction (after Kumagai and Oba) uses a static permittivity of 6.8 to 16.4 by axis. Of the structures in PBEsol, 36 began from random places, at charges of +1, 0 and −1. Where PBEsol left other forms near the best there, the lowest few were relaxed in r²SCAN+rVV10 too. Last, five in PBEsol began from the best structure of a nearby charge. That stage found no clearly lower state that is counted.", "With r²SCAN+rVV10, VASP also ran the states that are stable or nearly so in a larger supercell, of 114 atoms whose images lie 14.4 Å apart, but at a charge of +1, a carrier that was held in the first cell didn't stay localised there by our test, which can be too strict. So they all keep the first cell's energies, of which that state's is less sure than usual.", "Each layer's mean position in its plane was held, since in a supercell one defect can make whole layers slide, as it couldn't in a large crystal.", "Only its likeliest places and some random ones were calculated, so a lower one may have been missed.", "A guest that takes a host atom's site, and leaves that atom between the others, can count as this defect too, but the search often misses such forms. The values aren't compared with those of the two as separate defects, which may cost less.", "Only the nearest neighbours are listed, so longer bonds may be left out.", "Every value leaves out spin–orbit coupling, which in r²SCAN+rVV10 hardly changes the host's gap.", "The host was relaxed with its symmetry kept. On a coarser k-mesh that both codes took, VASP's gap with the supercell's PAW files differs from our DFT code's in HSE06 by −0.001 eV (−0.1%), and in DD-RSH-CAM by +0.014 eV (+1.0%).", "DD-RSH-CAM's share of exact exchange comes from the electronic permittivity in r²SCAN, and wasn't made self-consistent. Fitted to the screening in the random-phase approximation on r²SCAN's bands, its inverse range is 1.35 Å⁻¹.", "The search can still miss a lower structure. In 91 settled defects of a random sample, twelve further random starting structures at each charge that they held lowered the least energy at some Fermi level by over 0.1 eV in 11, in r²SCAN's first supercell. The median of those falls was 0.4 eV (17% of the gap), and the largest 1.9 eV. Counting unstable charges too, 27 of 424 states fell by over 0.1 eV. This record's values include no such further random structures.", "These energies are the first supercell's alone, at one k-point. ", "To scale any error here, 0.1 eV is 7.2% of this crystal's gap in HSE06. The tests and other runs of ours that the methods' notes cite mostly used earlier builds of the programs."], "on r²SCAN+rVV10": ["Aligned by the mean electrostatic potential, HSE06's valence-band top lies 0.24 eV below r²SCAN+rVV10's, and its conduction-band bottom 0.18 eV above r²SCAN+rVV10's, whose gap is 0.98 eV with the supercell's settings. Unless it is said below, a deep level stays put while those edges move, so its depth changes by that edge's shift.", "At a charge of −1, it has 1 Se at 1.87 Å and 3 Mo at 2.09 Å, and one Se atom has moved 1.0 Å away from it. At a charge of 0, with one unpaired electron and 62% of the atoms' spin on one Se and one Mo, it has 1 Se at 1.88 Å and 3 Mo at 2.07 to 2.11 Å, and one Se atom has moved 1.1 Å away from it, and two Se have formed a bond of 2.81 Å. At a charge of +1, it has 1 Se at 1.84 Å and 3 Mo at 2.05 to 2.11 Å, and one Se atom has moved 1.0 Å away from it, and two Se have formed a bond of 2.80 Å.", "From its element at 0 K, whatever else that would form, it costs 1.03 eV less.", "At a charge of 0 the defect can capture an electron from the conduction-band bottom, which frees 0.75 eV. The atoms then move, by 3.1 amu^½ Å in mass-weighted distance, and give 0.15 eV to phonons, so the emission peaks at 0.59 eV. By the forces that set off that motion, the phonons' mean energy is 23 meV, and so the Huang–Rhys factor is 6.6. That makes the band 0.14 eV wide at half its height in the cold, and 0.22 eV at 300 K. The two states' parabolas cross 0.57 eV up, which is the classical barrier to capture without light. Any error in HSE06's gap passes into these energies. Stiff modes rule the phonons' mean energy, so the Huang–Rhys factor is a lower bound. In our tests of an earlier version of this method in GaN, emission peaks were 0.15 to 0.9 eV too low, or 4 to 26% of its gap. This capture's relaxation rests on one k-point in the first supercell, and has no usable check on more. ", "With the Fermi level at the valence-band top, the formation energy is 8.56 eV at a charge of −2 and 10.01 eV at −3. By these runs those charges are never stable, and in a larger cell the defect may not keep them.", "N₂ is taken as no richer than at 1000 K and 1 bar, and all else is at 0 K.", "The level (+1/0) lies inside r²SCAN's own valence band, and would leave the gap if it moved with that edge to HSE06's.", "The chemical potentials rest on energies at 0 K in r²SCAN+rVV10, by our DFT code, of the elements, the host and any competing phases, each relaxed within its symmetry and searched for lower magnetic states in small cells. Those phases were picked from lists of known and predicted crystals by earlier calculations and learned potentials' estimates, so one may have been missed. Unmeasured cells that seem to be only the host with a little of the guest weren't counted."], "on HSE06": ["Our DFT code then relaxed the perfect cell and five of the defect's structures in HSE06, on the same lattice but without dispersion forces. The perfect cell's atoms moved by up to 0.02 Å, which gained 0.16 eV, and the defect's structures were given the same moves beforehand. The valence-band top and the gap of 1.41 eV are HSE06's by our DFT code for the crystal's own cell, whose atoms were relaxed likewise, but on a k-mesh and with its symmetry kept. That widened the gap by 0.02 eV.", "At each structure's end our DFT code searched for a lower electronic state, with the net spin free. The atoms were held in that search, so it can miss a state that is lower only once they have moved. For the states that count it found none more than 0.03 eV lower.", "As the Fermi level rises through the gap, the defect's charge goes from +1 to 0, then −1. (+1/0) lies 0.20 eV above the valence-band top and 1.21 eV below the conduction-band bottom. (0/−1) lies 0.69 eV above the valence-band top and 0.73 eV below the conduction-band bottom.", "Counting from the valence-band top, the study from r²SCAN+rVV10's energies, in HSE06's gap of 1.39 eV on r²SCAN's structure, has (+1/0) at 0.22 eV; (0/−1) at 0.64 eV.", "At a charge of −1, it has 1 Se at 1.85 Å and 3 Mo at 2.09 Å, and one Se atom has moved 1.0 Å away from it. At a charge of 0, with one unpaired electron and 48% of the atoms' spin on one Se, it has 1 Se at 1.85 Å and 3 Mo at 2.07 to 2.11 Å, and one Se atom has moved 1.0 Å away from it, and two Se have formed a bond of 2.85 Å. At a charge of +1, it has 1 Se at 1.82 Å and 3 Mo at 2.05 to 2.11 Å, and one Se atom has moved 1.0 Å away from it, and two Se have formed a bond of 2.84 Å.", "The defect's own relaxation in HSE06 gained 0.00 eV at +1, 0.01 eV at 0, 0.00 eV at −1, 0.01 eV at −2 and 0.66 eV at −3.", "At a charge of 0 the defect can capture an electron from the conduction-band bottom, which frees 0.73 eV. The atoms then move, by 3.0 amu^½ Å in mass-weighted distance, and give 0.15 eV to phonons, so the emission peaks at 0.58 eV. By the forces that set off that motion, the phonons' mean energy is 23 meV, and so the Huang–Rhys factor is 6.6. That makes the band 0.14 eV wide at half its height in the cold, and 0.21 eV at 300 K. The two states' parabolas cross 0.55 eV up, which is the classical barrier to capture without light. Any error in HSE06's gap passes into these energies. Stiff modes rule the phonons' mean energy, so the Huang–Rhys factor is a lower bound. This hybrid's light, as it's calculated here, wasn't checked against measurement. This capture's relaxation rests on one k-point in the first supercell, and has no usable check on more. ", "The search can miss holes that are trapped on separate anions, and the hybrid was given a further start for them only where its notes say so, on one choice of atoms. So a state with several holes may lie lower than any here, by some tenths of an eV or more, which would move or add levels on the valence band's side."], "on DD-RSH-CAM": ["Our DFT code then relaxed the perfect cell and five of the defect's structures in DD-RSH-CAM, on the same lattice but without dispersion forces. The perfect cell's atoms moved by up to 0.02 Å, which gained 0.14 eV, and the defect's structures were given the same moves beforehand. The valence-band top and the gap of 1.38 eV are DD-RSH-CAM's by our DFT code for the crystal's own cell, whose atoms were relaxed likewise, but on a k-mesh and with its symmetry kept. That widened the gap by 0.02 eV. DD-RSH-CAM's share of exact exchange falls from 100% at short range to 8% at long range, which is the inverse of the crystal's electronic permittivity, and is half way between at 0.4 Å. Where a band edge is made of d levels whose shell isn't full, DD-RSH-CAM's gap can be far too wide: by 1 to 3 eV in the monoxides from MnO to NiO (Liu et al., 2020, J. Phys.: Condens. Matter 32, 015502). In our tests it is 0.7 eV too wide in TiO₂, whose shell is empty, and in LiCoO₂, whose cobalt has no moment, it is 6.5 eV where HSE06 gives 4.2.", "At each structure's end our DFT code searched for a lower electronic state, with the net spin free. The atoms were held in that search, so it can miss a state that is lower only once they have moved. For the states that count it found none more than 0.03 eV lower.", "As the Fermi level rises through the gap, the defect's charge goes from +1 to 0, then −1. (+1/0) lies 0.23 eV above the valence-band top and 1.16 eV below the conduction-band bottom. (0/−1) lies 0.67 eV above the valence-band top and 0.72 eV below the conduction-band bottom.", "Counting from the valence-band top, the study from r²SCAN+rVV10's energies, in HSE06's gap of 1.4 eV, has (+1/0) at 0.22 eV; (0/−1) at 0.64 eV. That puts (+1/0) 1.17 eV and (0/−1) 0.75 eV below HSE06's conduction-band bottom.", "At a charge of −1, it has 1 Se at 1.85 Å and 3 Mo at 2.08 Å, and one Se atom has moved 1.0 Å away from it. At a charge of 0, with one unpaired electron and 63% of the atoms' spin on one Se and one Mo, it has 1 Se at 1.85 Å and 3 Mo at 2.07 to 2.11 Å, and one Se atom has moved 1.0 Å away from it, and two Se have formed a bond of 2.84 Å. At a charge of +1, it has 1 Se at 1.82 Å and 3 Mo at 2.04 to 2.11 Å, and one Se atom has moved 1.0 Å away from it, and two Se have formed a bond of 2.84 Å.", "The defect's own relaxation in DD-RSH-CAM gained 0.01 eV at +1, 0.01 eV at 0, 0.01 eV at −1, 0.01 eV at −2 and 0.55 eV at −3.", "At a charge of 0 the defect can capture an electron from the conduction-band bottom, which frees 0.72 eV. The atoms then move, by 3.0 amu^½ Å in mass-weighted distance, and give 0.15 eV to phonons, so the emission peaks at 0.57 eV. By the forces that set off that motion, the phonons' mean energy is 23 meV, and so the Huang–Rhys factor is 6.4. That makes the band 0.14 eV wide at half its height in the cold, and 0.21 eV at 300 K. The two states' parabolas cross 0.56 eV up, which is the classical barrier to capture without light. Any error in DD-RSH-CAM's gap passes into these energies. Stiff modes rule the phonons' mean energy, so the Huang–Rhys factor is a lower bound. This hybrid's light, as it's calculated here, wasn't checked against measurement. This capture's relaxation rests on one k-point in the first supercell, and has no usable check on more. ", "The search can miss holes that are trapped on separate anions, and the hybrid was given a further start for them only where its notes say so, on one choice of atoms. So a state with several holes may lie lower than any here, by some tenths of an eV or more, which would move or add levels on the valence band's side."]}, "run_times": ["HSE06 single point, with a search for lower states, in our DFT code, 2 runs (54 to 55 atoms): 261 to 1,057 s each on 8 vCPUs (AMD EPYC, Intel Xeon).", "HSE06 relaxation, with a search for lower states, in our DFT code, 6 runs (54 to 55 atoms): 619 to 4,744 s each on 8 vCPUs (Intel Xeon).", "HSE06 band edges of the host in our DFT code, 2 runs (6 atoms): 9 to 19 s each on 16 vCPUs (AMD EPYC, Intel Xeon).", "HSE06 relaxation of the host's own cell in our DFT code (6 atoms): 10 s on 8 vCPUs (AMD EPYC).", "DD-RSH-CAM single point, with a search for lower states, in our DFT code, 2 runs (54 to 55 atoms): 332 to 1,656 s each on 8 vCPUs (AMD EPYC, Intel Xeon).", "DD-RSH-CAM relaxation, with a search for lower states, in our DFT code, 6 runs (54 to 55 atoms): 757 to 2,401 s each on 8 vCPUs (AMD EPYC, Intel Xeon).", "DD-RSH-CAM band edges of the host in our DFT code, 2 runs (6 atoms): 12 to 29 s each on 16 vCPUs (Intel Xeon).", "DD-RSH-CAM relaxation of the host's own cell in our DFT code (6 atoms): 13 s on 8 vCPUs (AMD EPYC).", "HSE06 single point of a reference in our DFT code (2 atoms): 8 s on 8 vCPUs (AMD EPYC).", "r²SCAN+rVV10 single point, with a search for lower states, in our DFT code, 4 runs (54 to 55 atoms): 139 to 246 s each on 8 vCPUs (AMD EPYC, Intel Xeon).", "r²SCAN+rVV10 single point of a reference in our DFT code (2 atoms): 3 s on 8 vCPUs (AMD EPYC).", "G₀W₀ of the host in our DFT code (6 atoms): 8 s on 16 vCPUs (AMD EPYC).", "G₀W₀ of a doped supercell in our DFT code, 2 runs (55 atoms): 98 s each on 16 vCPUs (AMD EPYC)."]}